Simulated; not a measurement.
{"formula": "WOI3", "space_group": "P4_2/mnm", "property": "infrared spectrum", "method": {"name": "r²SCAN+U+rVV10 (U = 3 eV on W), from the harmonic vibrations at Γ and the Born charges, with those charges from Berry phases, and with the electronic permittivity in HSE06", "program": "dft", "known_error": "In our tests of r²SCAN on 200 measured infrared and Raman lines of 41 crystals, half of the frequencies were within 1.6% and nine in ten within 7%, soft ones worst, but no intensity was compared with a measurement; none of those tests was on a magnet."}, "notes": ["In our tests HSE06's electronic permittivity was 5% below the measured one in MnO, and 7 to 25% below PBEsol+U's in four oxides.", "By symmetry, the optical modes are 5A1g + 5B1g + 5B2g + 5Eg, seen in Raman spectra alone; 3A2u + 9Eu, seen in infrared spectra alone; and A1u + 5A2g + 4B1u + B2u, seen in neither.", "Only a few kinds of bond are examined in naming a mode's motion, so it may also stretch others.", "The lines are at their harmonic, transverse frequencies. Stability away from Γ wasn't calculated. Intensities are areas, averaged over directions and for a mole of the formula as it's written. A relative one has the largest as 100, and is null where symmetry forbids the line. Brackets give the direction of the field that is absorbed. Only the main shares of the kinetic energy are given.", "The values leave out spin–orbit coupling.", "The remaining notes are on the crystal's structure and ground state.", "The magnetic orders were compared without spin–orbit coupling, which is strong on W, and can change which is lowest.", "r²SCAN+U+rVV10 can choose the wrong magnetic order, or give one to a crystal that really has none.", "A U can give moments to a compound with one d electron that really has none, as it does the metal SrVO₃, and VO₂, whose ions really pair."], "caution": "Some of these results are doubtful; see the notes after them.", "values": {"infrared_active_lines": 12, "strongest_line_cm-1": 484, "its_intensity_km_per_mol": 7100, "total_intensity_km_per_mol": 7670, "highest_polar_longitudinal_frequency_cm-1": 696, "lines": [{"frequency_cm-1": 18, "symmetry": "B1g", "relative_intensity": null, "raman_active": true, "kinetic_energy": "I 76%, W 22%"}, {"frequency_cm-1": 24, "symmetry": "B1u", "relative_intensity": null, "raman_active": false, "kinetic_energy": "I 55%, W 42%"}, {"frequency_cm-1": 31, "symmetry": "Eu (⊥ c)", "relative_intensity": 0, "raman_active": false, "kinetic_energy": "I 57%, W 39%"}, {"frequency_cm-1": 33, "symmetry": "Eg", "relative_intensity": null, "raman_active": true, "kinetic_energy": "W 50%, I 47%"}, {"frequency_cm-1": 42, "symmetry": "A2g", "relative_intensity": null, "raman_active": false, "kinetic_energy": "I 75%, W 23%"}, {"frequency_cm-1": 52, "symmetry": "A1g", "relative_intensity": null, "raman_active": true, "kinetic_energy": "I 75%, W 23%"}, {"frequency_cm-1": 54, "symmetry": "Eu (⊥ c)", "relative_intensity": 0, "raman_active": false, "kinetic_energy": "I 98%"}, {"frequency_cm-1": 54, "symmetry": "A1u", "relative_intensity": null, "raman_active": false, "kinetic_energy": "I 100%"}, {"frequency_cm-1": 56, "symmetry": "Eg", "relative_intensity": null, "raman_active": true, "kinetic_energy": "I 99%"}, {"frequency_cm-1": 58, "symmetry": "A2u (∥ c)", "relative_intensity": 4, "raman_active": false, "kinetic_energy": "W 63%, I 37%"}, {"frequency_cm-1": 59, "symmetry": "A2g", "relative_intensity": null, "raman_active": false, "kinetic_energy": "I 75%, W 22%"}, {"frequency_cm-1": 59, "symmetry": "B2u", "relative_intensity": null, "raman_active": false, "kinetic_energy": "I 100%"}, {"frequency_cm-1": 60, "symmetry": "Eg", "relative_intensity": null, "raman_active": true, "kinetic_energy": "I 53%, W 46%"}, {"frequency_cm-1": 60, "symmetry": "B1u", "relative_intensity": null, "raman_active": false, "kinetic_energy": "I 50%, W 50%"}, {"frequency_cm-1": 64, "symmetry": "B1u", "relative_intensity": null, "raman_active": false, "kinetic_energy": "I 94%"}, {"frequency_cm-1": 65, "symmetry": "A2u (∥ c)", "relative_intensity": 0, "raman_active": false, "kinetic_energy": "I 96%"}, {"frequency_cm-1": 65, "symmetry": "B2g", "relative_intensity": null, "raman_active": true, "kinetic_energy": "I 67%, W 30%"}, {"frequency_cm-1": 66, "symmetry": "Eg", "relative_intensity": null, "raman_active": true, "kinetic_energy": "I 99%"}, {"frequency_cm-1": 70, "symmetry": "B1g", "relative_intensity": null, "raman_active": true, "kinetic_energy": "I 71%, W 26%"}, {"frequency_cm-1": 71, "symmetry": "B2g", "relative_intensity": null, "raman_active": true, "kinetic_energy": "I 86%"}, {"frequency_cm-1": 76, "symmetry": "Eu (⊥ c)", "relative_intensity": 0, "raman_active": false, "kinetic_energy": "I 92%"}, {"frequency_cm-1": 82, "symmetry": "A1g", "relative_intensity": null, "raman_active": true, "kinetic_energy": "I 78%, W 20%"}, {"frequency_cm-1": 119, "symmetry": "B1g", "relative_intensity": null, "raman_active": true, "kinetic_energy": "I 96%"}, {"frequency_cm-1": 120, "symmetry": "A2g", "relative_intensity": null, "raman_active": false, "kinetic_energy": "I 95%"}, {"frequency_cm-1": 131, "symmetry": "Eu (⊥ c)", "relative_intensity": 0, "raman_active": false, "kinetic_energy": "I 96%"}, {"frequency_cm-1": 137, "symmetry": "Eu (⊥ c)", "relative_intensity": 0, "raman_active": false, "kinetic_energy": "I 89%"}, {"frequency_cm-1": 138, "symmetry": "B2g", "relative_intensity": null, "raman_active": true, "kinetic_energy": "I 97%"}, {"frequency_cm-1": 139, "symmetry": "A1g", "relative_intensity": null, "raman_active": true, "kinetic_energy": "I 97%"}, {"frequency_cm-1": 173, "symmetry": "Eu (⊥ c)", "relative_intensity": 1, "raman_active": false, "kinetic_energy": "I 56%, W 43%"}, {"frequency_cm-1": 173, "symmetry": "B1g", "relative_intensity": null, "raman_active": true, "kinetic_energy": "I 55%, W 44%"}, {"frequency_cm-1": 180, "symmetry": "A2g", "relative_intensity": null, "raman_active": false, "kinetic_energy": "I 54%, W 45%"}, {"frequency_cm-1": 182, "symmetry": "A1g", "relative_intensity": null, "raman_active": true, "kinetic_energy": "I 50%, W 48%"}, {"frequency_cm-1": 186, "symmetry": "B2g", "relative_intensity": null, "raman_active": true, "kinetic_energy": "I 49%, W 49%"}, {"frequency_cm-1": 188, "symmetry": "Eu (⊥ c)", "relative_intensity": 0, "raman_active": false, "kinetic_energy": "W 51%, I 46%"}, {"frequency_cm-1": 352, "symmetry": "Eu (⊥ c)", "relative_intensity": 1, "raman_active": false, "kinetic_energy": "O 95%"}, {"frequency_cm-1": 359, "symmetry": "B1g", "relative_intensity": null, "raman_active": true, "kinetic_energy": "O 95%"}, {"frequency_cm-1": 360, "symmetry": "A2g", "relative_intensity": null, "raman_active": false, "kinetic_energy": "O 95%"}, {"frequency_cm-1": 361, "symmetry": "A1g", "relative_intensity": null, "raman_active": true, "kinetic_energy": "O 94%"}, {"frequency_cm-1": 362, "symmetry": "B2g", "relative_intensity": null, "raman_active": true, "kinetic_energy": "O 94%"}, {"frequency_cm-1": 370, "symmetry": "Eu (⊥ c)", "relative_intensity": 0, "raman_active": false, "kinetic_energy": "O 94%"}, {"frequency_cm-1": 484, "symmetry": "A2u (∥ c)", "relative_intensity": 100, "raman_active": false, "kinetic_energy": "O 97%", "motion": "stretches W–O"}, {"frequency_cm-1": 484, "symmetry": "B1u", "relative_intensity": null, "raman_active": false, "kinetic_energy": "O 97%", "motion": "stretches W–O"}, {"frequency_cm-1": 485, "symmetry": "Eg", "relative_intensity": null, "raman_active": true, "kinetic_energy": "O 97%", "motion": "stretches W–O"}]}, "structure": {"cell": {"a": 12.693, "c": 3.784}, "sites": [["W", "4f", 0.116, 0.116, 0], ["O", "4g", 0.3888, 0.6112, 0], ["I", "4g", 0.1075, 0.8925, 0], ["I", "8i", 0.1089, 0.3273, 0]], "relaxed_in": "r²SCAN+U+rVV10 (U = 3 eV on W)", "starting_structure": "a calculated one from the Materials Project"}, "ground_state": {"method": "r²SCAN+U+rVV10", "program": "dft", "energy_above_hull_meV_per_atom": 17, "magnetic_order": "antiferromagnetic"}, "notes_on_the_results": {"notes": ["The Born charges, as means over directions and each element's atoms, are 6.13 for W, −4.04 for O and −0.70 for I. A line's dipole needn't follow from the mean Born charges, since their principal values run from 2.79 to 11.28 for W, from −10.49 to −0.59 for O and from −1.70 to −0.23 for I.", "The lowest vibration at Γ, at 18 cm⁻¹, is too near zero to tell whether the crystal would distort.", "The remaining notes are on the crystal's structure and ground state.", "Learned potentials relaxed some other structures of this formula and put them higher, and DFT didn't calculate them, so one may still be lower.", "A U works against bonds between atoms of Mo or W, and favours moments in their place. In this crystal, atoms of Mo or W have moments, and their polyhedra share edges or faces. Not all such neighbours really bond. But if these do, their moments, their couplings and the gap may be false, and a form with shorter bonds may be more stable. An oxide may also seem much more stable than it is: of 36 with such moments, the U lowered the energy above the hull in 28, and by over 100 meV per atom in 11.", "The gap in r²SCAN+U+rVV10 may be too narrow, but a U on Mo or W can also open a gap in a crystal that is really a metal."]}, "run_times": {"this_property": ["r²SCAN+U+rVV10 finite-difference Γ-point phonons with their ground state (20 atoms, 40 k-points, spin-polarised): 8.7 min on 16 vCPUs (AMD EPYC).", "r²SCAN+U+rVV10 single point with Berry-phase polarisation, 14 runs (20 atoms, 90 k-points, spin-polarised): 30 s to 1.7 min each on 16 vCPUs, summing to 16 min.", "HSE06 single point (20 atoms, 12 k-points, spin-polarised): 14 min on 16 vCPUs (Intel Xeon).", "HSE06 DFPT permittivity and Born charges with their ground state (20 atoms, 12 k-points, further k-points of its own for the field's response, spin-polarised): 34 min on 32 vCPUs (AMD EPYC).", "Together these used 29 vCPU-hours."]}}